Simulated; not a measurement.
{"fragment": "Si3H8", "formula": "Si3H8", "covered_by": "Ir*, 30 in the cell, or 19.1 a nm²", "face": "IrSi(011)", "about": "Part of a network of reactions for the thermal atomic layer deposition of IrSi on itself. The slab was cut from the crystal at rev-vdW-DF2's lattice (a = 5.556, b = 3.295, c = 6.265 Å), and is 7.4 Å thick, with its lowest 50% of atoms held and Si outermost. In rev-vdW-DF2 it had the lowest surface energy, by only 1 to 3%, of 38 endings of 9 low-index faces that aren't polar, each in its smallest cell, at chemical potentials midway between those of the film's equilibria with its two neighbouring solids. In rev-vdW-DF2's tests of this slab with Cl, CO and an adatom, a finer k-mesh than the energies' moved an energy of adsorption by up to 0.03 eV (1.6%), and more held layers by 0.07 eV (4.1%), where the percentages are of those energies' mean size.", "method": "Plane-wave PAW DFT in our DFT code. rev-vdW-DF2 made the structures and vibrations, from starts that learned potentials proposed, and r²SCAN+rVV10, optB88-vdW and RPBE are single points on those structures. optB88-vdW is close kin to rev-vdW-DF2, so their agreement shows little. RPBE has no dispersion, so it binds large fragments too weakly, to the slab and to each other. A star marks what is adsorbed. Energies are electronic, with no zero-point energy unless they say so. PET-MAD ran with D3 dispersion. The slab is Ir48Si48, with its lowest 48 atoms held, in a cell of 1.57 nm² by 30 Å, with a dipole correction. Its k-mesh is 2×2 shifted for structures and 2×2 shifted for energies, which are extrapolated from a Gaussian smearing of 0.2 eV. Each energy had a search for lower electronic states. rev-vdW-DF2's also tested for a magnet, and the other methods have spin only where it found one. In a bond or a structure the slab's atoms are marked (s) and the layer's (l), and z is from the slab's highest atom under the layer alone. Atoms count as bonded within 1.22 times the sum of their covalent radii plus 0.1 Å, and hollows of different stacking aren't told apart. The layer serves as the surface. Its atoms stay near their places in the lowest arrangement found in which all touch the slab, and none of the slab's moves by over about 1.8 Å. Each energy is taken against that layer alone. Whatever the equation names is added to the whole layer. Whether such a layer would form, or last at a process's temperature, isn't tested here.", "the_layer_alone_in_rev-vdW-DF2": {"copies_by_their_bonds": {"Ir to 1 Si": 10, "Ir to 1 Ir and 2 Si": 6, "no bond to the slab": 4, "Ir to 1 Ir": 2, "Ir to 1 Ir and 1 Si": 2, "Ir to 2 Ir and 1 Si": 2, "Ir to 4 Ir and 2 Si": 2, "Ir to 4 Ir and 3 Si": 2}, "contacts_of_bonding_length_between_copies": {"Ir–Ir": 92}}, "known_errors": ["Against 9 binding energies of H, O and small molecules on Ru, Rh and Ir, derived from measurements, the mean absolute error was 0.33 eV (29% of the mean size) in rev-vdW-DF2, 0.49 (43%) in r²SCAN+rVV10, 0.33 (29%) in optB88-vdW and 0.29 (25%) in RPBE. In rev-vdW-DF2, all of them were too strong. RPBE's error is mostly that of NH₃ and two alkanes, which it binds too weakly or not at all. In rev-vdW-DF2, 7 differences between them of over 0.2 eV (0.61 on average) were 25% off, and 100% had the right sign. So rev-vdW-DF2 missed our pass mark (0.2 eV and 25%, with differences under 50% off and 85% right in sign). Trends between faces are barely tested. No measured case had a halogen, a precursor or a large ligand, or was on Mo or a compound.", "That check is of clean faces. Among spectators only two values were checked, water's binding among O on Ru and CO's barrier to burning among O on Rh (with 0.44 of a layer, against the measured 0.5), and the mean absolute error was 0.18 eV (20% of the mean size) in rev-vdW-DF2, 0.33 (37%) in r²SCAN+rVV10, 0.18 (21%) in optB88-vdW and 0.27 (30%) in RPBE. These are too few for a pass.", "A lower arrangement may exist. A fragment that is no step's reactant has seldom had such a start.", "Of 161 random states and tops on covered faces, a search twice as long from another seed found one lower by over 0.1 eV for 29 (18%), by 1.12 eV at most, and only a higher one for 25. It found one for 1 of the 2 that had none.", "In 14 random cases with no spin in the narrower cells, VASP's r²SCAN+rVV10 gave the saddles' heights over their two ends within 0.008 eV of this program's on average (1.0% of their mean size), and 0.04 eV at worst."], "search": "The learned potential PET-MAD relaxed 112 starts. The starts brought the free molecule down onto the layer, so a lower form may lie behind a barrier. Another learned potential relaxed the lowest again, with more starts. DFT relaxed 2 of the proposed structures.", "outcome": "No minimum was found in which it and the layer both stay whole. In rev-vdW-DF2 the lowest of the starts that broke gave SiH2* + SiHSi* + 5 H*.", "run_times": ["a search for a fragment's layers with the learned potential PET-MAD (132 atoms): 4,849 s on 16 vCPUs (AMD EPYC).", "anneals by molecular dynamics, and relaxations with a learned potential, and not DFT (126 atoms): 136 s on one shared H100.", "relaxations with a learned potential, and not DFT, 2 runs (126 to 137 atoms): 2 to 28 s each on one shared H100.", "rev-vdW-DF2 relaxation of a slab in our DFT code, 6 runs (126 to 137 atoms): 438 to 2,063 s each on 16 vCPUs (AMD EPYC, Intel Xeon).", "rev-vdW-DF2 single point on a slab in our DFT code, with a search for lower electronic states, 3 runs (126 atoms): 89 to 570 s each on 16 vCPUs (AMD EPYC).", "a search for a fragment's poses with the learned potential PET-MAD (137 atoms): 978 s on 16 vCPUs (AMD EPYC).", "r²SCAN+rVV10 single point on a slab in our DFT code, with a search for lower electronic states (126 atoms): 501 s on 16 vCPUs (Intel Xeon).", "optB88-vdW single point on a slab in our DFT code, with a search for lower electronic states (126 atoms): 79 s on 16 vCPUs (AMD EPYC).", "RPBE single point on a slab in our DFT code, with a search for lower electronic states (126 atoms): 46 s on 16 vCPUs (AMD EPYC)."]}